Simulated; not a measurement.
{"formula": "HfTi3Bi2", "space_group": "C2/m", "property": "magnetic ground state among collinear orders", "method": {"name": "r²SCAN", "program": "dft", "known_error": "On metals with no moment on V to Ni or in an f shell in our tests, it told rightly whether a magnet has a net moment or is an antiferromagnet in 4 of 7, gave moments to 7 of 18 that have no magnetic order, and made weak magnets' moments several times too large. Its competing phases and elements may have used any of our builds. Put on one zero, their energies agreed within 0.13 meV per atom in nine of ten, but about one magnetic run in fifty ended in another state."}, "notes": ["The moments are spins alone, and a site's is that within a sphere whose radius is about 0.4 of its atom's shortest bond.", "A label such as Ti1 counts that element's sites, in the structure's order.", "The values with spin–orbit coupling rest on a further run, with no atom moved and the spins started along c. All the others leave it out.", "r²SCAN can give a metal moments that are too large, or that the real one lacks, and can choose the wrong order."], "caution": "Some of these results are doubtful; see the notes after them.", "values": {"magnetic_order": "antiferromagnetic", "kind_of_order_is_decided_in_this_method": true, "net_moment_μB_per_formula_unit": 0.0, "site_moments_μB": {"Hf": [0.04, -0.04], "Ti1": [0.38, -0.38], "Ti2": [0.54, -0.54], "Ti3": [1.01, -1.01]}, "with_spin_orbit": {"sizes_of_spin_moments_μB": {"Ti": {"from": 0.38, "to": 1.02}}}, "without_it_on_the_same_k_points": {"sizes_of_spin_moments_μB": {"Ti": {"from": 0.38, "to": 1.01}}}, "list_of_orders": [{"order": "the ground state's order (spins opposed in half of the Ti1–Ti3 pairs at 2.81 Å, half of the Ti1–Ti2 pairs at 2.91 Å, none at 4.43 Å and all of the Ti1–Ti3 pairs at 7.00 Å)", "energy_meV_per_magnetic_atom": -19.1}, {"order": "spins opposed in half of the Ti1–Ti3 pairs at 2.81 Å, half of the Ti1–Ti2 pairs at 2.91 Å, none at 4.43 Å and half of the Ti1–Ti3 pairs at 7.00 Å (0.3 to 0.8 μB on Ti)", "energy_meV_per_magnetic_atom": -16.6}, {"order": "spins opposed in half of the Ti1–Ti3 pairs at 2.81 Å, none of the Ti1–Ti2 pairs at 2.91 Å, none at 4.43 Å and all of the Ti1–Ti3 pairs at 7.00 Å", "energy_meV_per_magnetic_atom": -13.2}, {"order": "parallel spins (0.3 μB on only 2/3 of the Ti)", "energy_meV_per_magnetic_atom": 0}]}, "structure": {"cell": {"a": 17.196, "b": 3.788, "c": 10.176, "beta": 122.48}, "sites": [["Hf", "4i", 0.1096, 0, 0.059], ["Ti", "4i", 0.0428, 0, 0.6769], ["Ti", "4i", 0.3244, 0, 0.0973], ["Ti", "4i", 0.4075, 0, 0.4663], ["Bi", "4i", 0.2329, 0, 0.7475], ["Bi", "4i", 0.4691, 0, 0.8007]], "relaxed_in": "r²SCAN", "starting_structure": "a calculated one from the Alexandria database"}, "ground_state": {"method": "r²SCAN", "program": "dft", "energy_above_hull_meV_per_atom": 103}, "notes_on_the_results": {"notes": ["By their coarse meshes of k-points, the list's energies can be several meV off.", "Spins are opposed in all of the Ti3–Ti3 pairs at 2.87 Å and in half of the Ti2–Ti2 pairs at 2.94 Å.", "This is the lowest state found from 28 collinear starts. The list's distances and energies, per magnetic atom, are from rougher runs with fewer k-points, on the structure relaxed from parallel spins. With the two compared states relaxed and with the full k-points, this state lies 33 meV per magnetic atom below parallel spins. The list leaves out further states, from −13.0 up. The atoms that count as magnetic here are 2/3 of the Ti.", "In its magnetic order, a distortion strains the crystal by up to 0.3% and shifts atoms by up to 0.06 Å, which is averaged out in the structure that is given."]}}